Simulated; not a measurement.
{"material": "amorphous SiO₂/largely crystalline HfO₂ with an oxide layer of 50% Ga and 50% Mo", "family": "dipole layers between amorphous silica and largely crystalline hafnia", "design": {"dopant": "Ga", "codopant": "Mo", "share": 50}, "added_cations_1e14_per_cm2": {"Ga": 3.63, "Mo": 3.63}, "method": "Learned potentials made this structure. NEP89 quenched the two films, and PET-MAD relaxed them, and then, with every mass set to 25 u, melted the middle of the stack at 5000 K, held it at 3200 K for 4.5 ps, cooled it to 1400 K in 9 ps and then to 100 K, and relaxed it. r²SCAN at 500 eV (PAW, Γ point, dipole correction) then relaxed it for up to 12 steps, towards 0.12 eV/Å. Atoms tagged 0 stayed where the potentials put them, and those tagged 2 moved as one body. The undoped stacks' and crystalline oxides' values were calculated beforehand in the DFT code, with the same PAW files. A threshold shift is the vacuum step of a blank, which is the same stack with a layer of HfO₂, less this stack's.", "check_against_measurements": "This method missed its check: for six elements, differences between mean shifts were 0.32 V off, where 0.25 was allowed and predicting no change gives 0.44. That supports a large change's direction, and not its size. The other quantities are unchecked. No measured shift was compared for Ga. No measured shift was compared for Mo.", "limits": "There is no silicon channel, gate metal or fixed charge, and the layer was put at the interface by hand. The potentials have no explicit long-range electrostatics. PET-MAD's energies favour large dipoles more than r²SCAN's do, so it probably exaggerates differences between layers. The slab's free faces can set its gap. The melt's height is fixed by an assumed volume for each oxide, which the added thickness mostly repeats.", "note": "This is one small glass. Its step scatters from glass to glass by 0.6 to 1.2 V, depending on the layer, so only the mean of many is a prediction. A state's shares are as the DFT code divides it among the atoms, and another division would give other shares.", "zero_of_the_shifts": "The blank only adds HfO₂ to HfO₂, which should shift nothing, yet its vacuum step lies 0.26 ± 0.05 V from that of the stack with no layer, for an unknown cause. So the zero of these shifts is unsure by about that much, and those from the blank were mostly more negative than the measured ones.", "threshold_shift_of_all_cells_V": {"mean": -0.004, "standard_error": 0.075, "cells": 128, "mean_from_the_stack_with_no_layer": 0.261}, "r2SCAN": {"vacuum_step_hafnia_less_silica_eV": -0.607, "slab_gap_eV": 2.331, "highest_filled_state_shares": {"O": 0.95, "Si": 0.0, "Hf": 0.04, "Mo": 0.0, "Ga": 0.0}, "lowest_empty_state_shares": {"O": 0.4, "Si": 0.02, "Hf": 0.0, "Mo": 0.57, "Ga": 0.0}, "threshold_shift_V": -1.033, "largest_force_left_eV_per_angstrom": 0.07, "dopants": {"Ga": {"effective_coordination_number": 4.6, "oxygen_bond_angstrom": 1.926, "share_of_its_oxygens_on_Si": 0.0, "share_of_its_oxygens_on_Hf": 0.88}, "Mo": {"effective_coordination_number": 4.3, "oxygen_bond_angstrom": 1.817, "share_of_its_oxygens_on_Si": 0.16, "share_of_its_oxygens_on_Hf": 0.63}}, "Si_O_Si_bridges": 46, "oxygens_on_one_Si": 4, "O_O_bonds": 0}, "HSE06_on_that_structure": {"vacuum_step_hafnia_less_silica_eV": -0.698, "slab_gap_eV": 3.446}, "structure_from_the_learned_potentials": {"cell_angstrom": [10.5, 10.5, 30.0], "elements": "O O Si O Si O Si O O O O Si O Si O O Si O O O O O O Si O O O O Si O O O Si Si Si O O Si O O Si O Si O O Si Si O O Si O Si Si O Si Si O O O O O O O O O O O Si O O Si Si O O Hf Hf O O O Hf Hf O O O O Hf Hf O Hf O Hf Hf O O O O O O O Hf Hf O O O O O O O O O Hf Hf O O O Hf Hf O O Hf O Hf O O O O Hf O Hf Hf O Hf Hf O O O O O Hf O Hf O O O Mo O Mo Ga Mo O O Mo O O O O Ga O Ga O O O O O O O Ga O O O", "tags": "00001100111011010101000000110000100001011011001110101111010001100100101011122122111212212221211121221111211112211212122221222111222112221212122111111111111111111111111111", "positions_angstrom": [[2.664, 7.051, 7.603], [5.564, 3.476, 8.075], [6.219, 0.589, 7.105], [2.446, 10.055, 9.015], [4.27, 4.052, 11.919], [7.08, 10.119, 10.411], [6.163, 3.412, 6.574], [1.375, 8.033, 5.571], [7.745, 8.833, 12.616], [6.665, 6.573, 10.206], [9.563, 9.263, 14.543], [8.824, 4.387, 7.392], [4.792, 5.617, 11.972], [6.312, 2.012, 12.462], [7.292, 1.156, 8.217], [0.704, 5.969, 11.712], [5.41, 6.345, 6.081], [4.064, 7.091, 9.951], [6.736, 7.254, 5.772], [0.101, 9.918, 10.183], [0.376, 8.959, 7.822], [8.032, 5.595, 8.072], [9.531, 3.603, 8.633], [0.558, 3.048, 8.655], [3.46, 4.846, 8.653], [6.916, 9.828, 6.37], [6.804, 2.137, 10.897], [5.999, 0.406, 12.661], [0.179, 8.973, 6.224], [4.008, 6.889, 5.387], [3.392, 2.081, 8.675], [5.607, 4.732, 5.757], [1.382, 2.961, 11.621], [7.649, 8.38, 6.562], [3.836, 6.4, 8.53], [9.908, 4.815, 6.252], [5.872, 1.86, 6.108], [9.248, 9.242, 13.005], [5.21, 6.528, 7.679], [1.271, 7.763, 9.996], [10.222, 0.665, 11.095], [7.77, 8.082, 8.173], [5.278, 6.897, 11.018], [9.248, 6.908, 10.068], [9.162, 8.438, 5.925], [3.307, 0.58, 8.052], [7.897, 6.797, 9.156], [9.488, 0.242, 12.446], [1.137, 1.368, 11.546], [0.934, 4.253, 6.146], [2.668, 3.752, 12.215], [4.21, 3.451, 8.939], [7.555, 1.099, 9.864], [9.044, 6.896, 15.965], [1.123, 9.175, 9.206], [6.523, 9.566, 11.868], [0.987, 2.714, 5.525], [4.582, 3.488, 10.466], [1.383, 4.032, 7.676], [1.86, 5.415, 5.513], [4.829, 0.07, 7.801], [1.176, 3.385, 10.091], [9.138, 1.441, 10.166], [2.594, 0.757, 6.598], [7.766, 3.491, 6.593], [7.355, 2.659, 13.53], [0.278, 0.039, 5.717], [2.464, 6.873, 5.983], [5.427, 8.359, 11.72], [0.528, 1.597, 7.906], [0.05, 7.287, 10.941], [1.073, 1.298, 6.376], [0.62, 3.66, 17.44], [2.418, 6.91, 20.787], [8.72, 5.259, 20.404], [2.51, 8.686, 24.193], [1.039, 8.689, 22.799], [7.284, 5.056, 18.971], [9.01, 8.698, 22.592], [2.512, 1.684, 24.192], [3.638, 8.618, 20.416], [0.668, 5.391, 14.76], [4.917, 6.901, 20.901], [1.364, 10.438, 24.613], [1.704, 8.485, 15.225], [2.511, 5.182, 24.19], [10.427, 3.436, 23.077], [0.13, 3.42, 12.614], [7.764, 5.188, 24.177], [3.809, 6.935, 24.562], [5.174, 6.937, 23.087], [1.001, 6.922, 19.329], [3.808, 10.436, 24.568], [10.126, 1.358, 18.807], [5.225, 8.724, 18.968], [8.84, 5.578, 13.214], [9.01, 1.687, 22.595], [8.917, 9.529, 17.332], [1.042, 5.185, 22.794], [5.172, 10.437, 23.089], [3.468, 5.047, 20.533], [10.49, 8.723, 19.309], [6.189, 3.072, 16.517], [10.258, 3.363, 20.555], [3.756, 8.691, 22.606], [1.841, 4.946, 19.22], [10.136, 6.855, 20.982], [5.0, 3.653, 21.052], [2.41, 10.406, 20.238], [6.286, 8.688, 22.793], [5.175, 3.436, 23.086], [5.614, 8.886, 16.667], [7.676, 7.162, 20.301], [6.288, 1.685, 22.8], [4.754, 5.067, 18.959], [10.429, 6.937, 23.075], [8.939, 8.786, 20.543], [9.061, 6.94, 24.545], [6.618, 10.435, 24.611], [7.763, 8.688, 24.178], [9.014, 5.189, 22.592], [8.3, 0.874, 17.365], [1.364, 3.437, 24.613], [9.059, 10.44, 24.555], [3.76, 1.684, 22.606], [4.862, 10.303, 21.005], [8.827, 1.711, 20.458], [6.618, 7.19, 17.302], [7.766, 1.686, 24.182], [10.426, 10.44, 23.08], [3.808, 3.432, 24.562], [10.217, 8.606, 16.244], [6.122, 3.41, 19.415], [6.288, 5.188, 22.792], [6.619, 3.44, 24.608], [1.366, 6.934, 24.608], [9.839, 5.652, 18.751], [9.059, 3.438, 24.548], [10.208, 5.409, 16.775], [3.76, 5.183, 22.606], [6.049, 6.683, 19.132], [1.042, 1.688, 22.797], [6.62, 6.939, 24.606], [4.951, 1.665, 19.335], [10.458, 5.156, 13.176], [8.342, 1.74, 15.67], [2.656, 8.683, 16.694], [3.54, 1.433, 20.609], [7.353, 3.4, 15.303], [6.778, 5.124, 14.887], [3.823, 10.004, 16.447], [1.13, 3.105, 19.061], [7.639, 2.128, 18.802], [3.983, 7.475, 16.609], [10.074, 0.036, 21.027], [0.894, 7.031, 17.176], [5.916, 0.031, 19.375], [10.221, 8.189, 12.231], [7.238, 6.785, 15.533], [1.154, 9.855, 17.291], [5.03, 2.965, 12.834], [7.687, 3.45, 20.864], [2.586, 8.206, 18.677], [6.439, 8.339, 15.01], [2.536, 3.086, 20.544], [7.659, 10.36, 20.13], [0.906, 10.402, 19.087], [6.447, 0.054, 17.497], [2.1, 1.816, 18.489], [8.832, 4.172, 16.032]]}, "structure_after_r2SCAN": {"cell_angstrom": [10.5, 10.5, 30.0], "elements": "O O Si O Si O Si O O O O Si O Si O O Si O O O O O O Si O O O O Si O O O Si Si Si O O Si O O Si O Si O O Si Si O O Si O Si Si O Si Si O O O O O O O O O O O Si O O Si Si O O Hf Hf O O O Hf Hf O O O O Hf Hf O Hf O Hf Hf O O O O O O O Hf Hf O O O O O O O O O Hf Hf O O O Hf Hf O O Hf O Hf O O O O Hf O Hf Hf O Hf Hf O O O O O Hf O Hf O O O Mo O Mo Ga Mo O O Mo O O O O Ga O Ga O O O O O O O Ga O O O", "tags": "00001100111011010101000000110000100001011011001110101111010001100100101011122122111212212221211121221111211112211212122221222111222112221212122111111111111111111111111111", "positions_angstrom": [[2.664, 7.051, 7.603], [5.564, 3.476, 8.075], [6.219, 0.589, 7.105], [2.446, 10.055, 9.015], [4.283, 4.017, 11.922], [7.117, 10.059, 10.419], [6.163, 3.412, 6.574], [1.375, 8.033, 5.571], [7.721, 8.91, 12.738], [6.675, 6.544, 10.194], [9.654, 8.951, 14.606], [8.824, 4.387, 7.392], [4.788, 5.584, 11.956], [6.29, 1.913, 12.464], [7.292, 1.156, 8.217], [0.701, 5.917, 11.751], [5.41, 6.345, 6.081], [4.077, 7.085, 9.949], [6.736, 7.254, 5.772], [0.096, 9.872, 10.192], [0.376, 8.959, 7.822], [8.032, 5.595, 8.072], [9.531, 3.603, 8.633], [0.558, 3.048, 8.655], [3.46, 4.846, 8.653], [6.916, 9.828, 6.37], [6.804, 2.078, 10.906], [5.839, 0.337, 12.57], [0.179, 8.973, 6.224], [4.008, 6.889, 5.387], [3.392, 2.081, 8.675], [5.607, 4.732, 5.757], [1.405, 2.889, 11.604], [7.649, 8.38, 6.562], [3.836, 6.4, 8.53], [9.908, 4.815, 6.252], [5.872, 1.86, 6.108], [9.273, 9.157, 13.09], [5.21, 6.528, 7.679], [1.274, 7.728, 9.999], [10.248, 0.593, 11.149], [7.77, 8.082, 8.173], [5.289, 6.856, 11.012], [9.271, 6.851, 10.041], [9.162, 8.438, 5.925], [3.307, 0.58, 8.052], [7.907, 6.79, 9.154], [9.614, 0.151, 12.547], [1.19, 1.298, 11.513], [0.934, 4.253, 6.146], [2.682, 3.683, 12.219], [4.21, 3.451, 8.939], [7.571, 1.05, 9.877], [9.124, 6.377, 16.04], [1.128, 9.15, 9.215], [6.517, 9.525, 11.871], [0.987, 2.714, 5.525], [4.584, 3.459, 10.465], [1.383, 4.032, 7.676], [1.86, 5.415, 5.513], [4.829, 0.07, 7.801], [1.198, 3.347, 10.084], [9.146, 1.382, 10.237], [2.594, 0.757, 6.598], [7.766, 3.491, 6.593], [7.362, 2.276, 13.617], [0.278, 0.039, 5.717], [2.464, 6.873, 5.983], [5.461, 8.294, 11.731], [0.528, 1.597, 7.906], [0.057, 7.22, 10.949], [1.073, 1.298, 6.376], [0.705, 3.117, 17.536], [2.461, 6.326, 20.904], [8.777, 4.672, 20.509], [2.559, 8.075, 24.313], [1.089, 8.078, 22.92], [7.343, 4.456, 19.092], [9.06, 8.086, 22.712], [2.561, 1.073, 24.312], [3.685, 8.024, 20.532], [0.675, 5.03, 14.776], [4.964, 6.289, 21.011], [1.414, 9.826, 24.734], [1.765, 7.907, 15.302], [2.56, 4.571, 24.31], [10.477, 2.824, 23.197], [0.099, 3.311, 12.529], [7.814, 4.576, 24.297], [3.858, 6.324, 24.683], [5.223, 6.325, 23.207], [1.056, 6.358, 19.436], [3.857, 9.824, 24.688], [10.078, 0.693, 18.874], [5.275, 8.116, 19.091], [8.842, 5.442, 13.297], [9.06, 1.075, 22.715], [8.969, 8.956, 17.379], [1.092, 4.574, 22.914], [5.221, 9.825, 23.21], [3.547, 4.476, 20.65], [10.54, 8.144, 19.429], [6.188, 2.547, 16.626], [10.329, 2.747, 20.595], [3.806, 8.079, 22.727], [1.934, 4.38, 19.314], [10.191, 6.251, 21.093], [5.058, 3.052, 21.169], [2.453, 9.816, 20.354], [6.335, 8.076, 22.914], [5.224, 2.824, 23.207], [5.644, 8.3, 16.789], [7.731, 6.558, 20.422], [6.338, 1.073, 22.92], [4.815, 4.471, 19.07], [10.479, 6.325, 23.196], [8.995, 8.18, 20.67], [9.11, 6.328, 24.665], [6.667, 9.823, 24.732], [7.812, 8.076, 24.299], [9.063, 4.577, 22.712], [8.352, 0.294, 17.474], [1.413, 2.825, 24.734], [9.109, 9.828, 24.676], [3.81, 1.072, 22.726], [4.914, 9.699, 21.122], [8.865, 1.085, 20.563], [6.675, 6.612, 17.416], [7.815, 1.074, 24.303], [10.475, 9.828, 23.2], [3.858, 2.821, 24.683], [10.269, 8.085, 16.264], [6.179, 2.815, 19.54], [6.338, 4.576, 22.913], [6.668, 2.829, 24.728], [1.416, 6.322, 24.728], [9.897, 5.086, 18.842], [9.108, 2.827, 24.668], [10.278, 4.861, 16.874], [3.809, 4.571, 22.727], [6.113, 6.084, 19.247], [1.091, 1.076, 22.918], [6.669, 6.327, 24.727], [4.985, 1.066, 19.453], [10.456, 5.015, 13.184], [8.348, 1.219, 15.783], [2.691, 8.081, 16.798], [3.586, 0.835, 20.732], [7.386, 2.874, 15.451], [6.85, 4.606, 15.035], [3.863, 9.41, 16.588], [1.196, 2.578, 19.176], [7.639, 1.493, 18.927], [4.022, 6.878, 16.73], [10.12, -0.562, 21.146], [0.953, 6.491, 17.27], [5.963, -0.565, 19.494], [10.156, 8.118, 12.205], [7.315, 6.256, 15.655], [1.195, 9.262, 17.379], [5.098, 2.971, 12.831], [7.765, 2.847, 20.976], [2.634, 7.633, 18.789], [6.503, 7.804, 15.133], [2.601, 2.505, 20.633], [7.702, 9.738, 20.258], [0.947, 9.83, 19.174], [6.506, -0.56, 17.63], [2.047, 1.195, 18.614], [8.866, 3.64, 16.215]]}, "run_times": ["melt and quench of 2 cells with the learned potential PET-MAD, 64 runs (170 atoms): 2,516 to 6,238 s each on 4 vCPUs (AMD EPYC, Intel Xeon).", "r²SCAN relaxation, 128 runs (170 atoms): 104 to 777 s each on 16 vCPUs (AMD EPYC, Intel Xeon).", "HSE06 single point, 4 runs (170 atoms): 717 to 987 s each on 16 vCPUs (AMD EPYC, Intel Xeon)."]}